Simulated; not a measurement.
{"formula": "Ba(PF6)2", "space_group": "P-4m2", "property": "Seebeck coefficient against doping and temperature", "of": {"carriers": "electrons"}, "method": {"name": "Boltzmann equation at a constant relaxation time, on HSE06's bands with spin–orbit coupling, as our own script fitted them to its levels and r²SCAN's", "program": "The DFT code and BoltzTraP2 26.3.1", "known_error": "In our only tests with gaps over 1 eV in r²SCAN, on three oxides and TiCoSb, whose gaps reach 2.2 eV, it fell short of all 14 measured coefficients, typically by a third."}, "notes": ["BoltzTraP2 interpolated the bands from 50 k-points that symmetry leaves distinct, and misses further points near the edges by about 1 meV.", "Each mass is that of one parabolic band with as many electrons and the same conductivity or Seebeck coefficient.", "The values without an axis are for grains of all orientations side by side.", "While one sign of carrier conducts, the coefficient depends on how the relaxation time changes with energy, and not on its length. The second set of values has scattering in proportion to the density of states, which in doped crystals missed measurements by more, nearly always falling short, and sometimes had the wrong sign.", "The highest power factor is sought among the dopings of 10¹⁷ to 10²¹ per cm³ that give the coefficient the carriers' own sign, and leave the Fermi level within 0.5 eV of the gap.", "Doping only moves the Fermi level in the static crystal's bands, which is crude at 10²¹ per cm³. Phonon drag and polarons are left out, and whether the crystal can be so doped or so heated isn't calculated.", "The remaining notes are on the crystal's structure and ground state.", "The gap of a halide in r²SCAN+rVV10 is typically 25 to 35% too narrow, by our tests."], "caution": "Some of these results are doubtful; see the notes after them.", "structure": {"cell": {"a": 5.858, "c": 6.434}, "sites": [["Ba", "1a", 0, 0, 0], ["P", "2g", 0, 0.5, 0.2886], ["F", "2g", 0, 0.5, 0.0287], ["F", "2g", 0, 0.5, 0.5317], ["F", "8l", 0.1943, 0.3035, 0.278]], "relaxed_in": "r²SCAN+rVV10", "starting_structure": "a calculated one, made by putting other elements into a structure from the Materials Project or the Crystallography Open Database and relaxing it with the learned potential PET-OMat"}, "values": {"net_doping_per_cm3": [1e+18, 1e+19, 1e+20, 1e+21], "seebeck_coefficient_microvolt_per_K": {"300 K": [-433, -240, -84, null], "600 K": [-523, -327, -146, null], "900 K": [-576, -379, -190, null]}, "seebeck_coefficient_with_scattering_by_density_of_states_microvolt_per_K": {"300 K": [-384, -196, -57, null], "600 K": [-475, -280, -108, null], "900 K": [-527, -330, -147, null]}, "seebeck_coefficient_by_axis_microvolt_per_K": {"a": {"300 K": [-433, -240, -83, null], "600 K": [-523, -326, -146, null], "900 K": [-575, -378, -190, null]}, "c": {"300 K": [-434, -241, -84, null], "600 K": [-524, -327, -147, null], "900 K": [-577, -380, -192, null]}}, "conductivity_over_relaxation_time_1e18_per_ohm_m_s": {"300 K": [0.044, 0.44, 4.3, null], "600 K": [0.044, 0.44, 4.3, null], "900 K": [0.043, 0.43, 4.2, null]}, "conductivity_over_relaxation_time_by_axis_1e18_per_ohm_m_s": {"a": {"300 K": [0.044, 0.43, 4.2, null], "600 K": [0.043, 0.43, 4.2, null], "900 K": [0.042, 0.42, 4.1, null]}, "c": {"300 K": [0.046, 0.46, 4.5, null], "600 K": [0.045, 0.45, 4.5, null], "900 K": [0.045, 0.45, 4.4, null]}}, "fermi_level_above_the_conduction_band_bottom_eV": {"300 K": [-0.06, 0.0, 0.12, null], "600 K": [-0.18, -0.06, 0.1, null], "900 K": [-0.33, -0.14, 0.07, null]}, "conductivity_mass_in_electron_masses": {"300 K": [0.63, 0.64, 0.65, null], "600 K": [0.65, 0.65, 0.66, null], "900 K": [0.66, 0.66, 0.67, null]}, "seebeck_mass_in_electron_masses": {"300 K": [0.63, 0.63, 0.63, null], "600 K": [0.63, 0.63, 0.63, null], "900 K": [0.63, 0.63, 0.63, null]}, "highest_power_factor_over_relaxation_time_1e10_W_per_m_K2_s": {"300 K": 3.3, "600 K": 9.2, "900 K": 16}, "doping_at_that_power_factor_per_cm3": {"300 K": 4e+19, "600 K": 1e+20, "900 K": 2e+20}, "seebeck_coefficient_at_that_power_factor_microvolt_per_K": {"300 K": -130, "600 K": -136, "900 K": -136}, "gap_of_these_bands_eV": 10.09}, "ground_state": {"method": "r²SCAN+rVV10", "program": "dft", "energy_above_hull_meV_per_atom": 17, "magnetic_order": "none"}, "notes_on_the_results": {"notes": ["The bands are r²SCAN's, corrected by a fit to HSE06's own levels at 36 k-points. Near the edges the fit misses a point that is left out of it by about 1 meV, on average.", "The bands have a gap of 10.09 eV, against a gap of 8.66 eV in r²SCAN with spin–orbit coupling.", "Within 0.3 eV of their bottom, the conduction bands have minima at Γ (one valley).", "A null Seebeck coefficient at one doping is where the Fermi level would lie over 0.5 eV beyond the gap, which wasn't calculated.", "The remaining notes are on the crystal's structure and ground state.", "The crystal's relaxation moved far from the starting structure.", "The crystal lies 17 meV per atom above another structure of this formula, one built by analogy with a form of BaSb₂F₁₂, in space group P1."]}, "run_times": {"this_property": ["r²SCAN single point, 2 runs (15 atoms): 9 s (48 k-points) and 15 s (192 k-points) on 4 vCPUs (AMD EPYC).", "r²SCAN single point with band energies, 2 runs (15 atoms, 48 k-points): 13 s (bands at 19 k-points) and 22 s (bands at 54 k-points) on 4 vCPUs (AMD EPYC).", "r²SCAN+SOC single point with band energies, 4 runs (15 atoms, 48 k-points): from 11 s (bands at 6 k-points) to 27 s (bands at 49 k-points) on 16 vCPUs (AMD EPYC), summing to 65 s.", "Gaussian-process model of a hybrid's correction to the bands, 3 runs: 1 to 2 s each on 4 vCPUs, summing to 4 s.", "HSE06+SOC single point with band energies, 2 runs (15 atoms, 3×3×3 k-mesh, light settings): 2.0 min (bands at 12 k-points) and 2.1 min (bands at 18 k-points) on 16 vCPUs (AMD EPYC).", "BoltzTraP2, band interpolation and Boltzmann transport (15 atoms, 28 bands, 50 irreducible k-points): 11 s on 4 vCPUs (AMD EPYC).", "BoltzTraP2, band interpolation and search for valleys (15 atoms, 28 bands, 50 irreducible k-points): 4 s on 4 vCPUs (AMD EPYC).", "Together these used 88 vCPU-minutes."]}}